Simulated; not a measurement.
{"formula": "MgPTe3", "space_group": "C2/m", "property": "Seebeck coefficient against doping and temperature", "of": {"carriers": "electrons"}, "method": {"name": "Boltzmann equation at a constant relaxation time, on r²SCAN's bands with spin–orbit coupling and without rVV10", "program": "The DFT code and BoltzTraP2 26.3.1", "known_error": "In our only tests with gaps over 1 eV in r²SCAN, on three oxides and TiCoSb, whose gaps reach 2.2 eV, it fell short of all 14 measured coefficients, typically by a third."}, "notes": ["BoltzTraP2 interpolated the bands from 272 k-points that symmetry leaves distinct, and misses further points near the edges by about 1 meV.", "Each mass is that of one parabolic band with as many electrons and the same conductivity or Seebeck coefficient. Those are of the electrons alone, and count the undoped crystal's own among them.", "The values without an axis are for grains of all orientations side by side. In so low a symmetry the axes are the conductivity's principal ones, which are found anew at each doping and temperature.", "While one sign of carrier conducts, the coefficient depends on how the relaxation time changes with energy, and not on its length. The second set of values has scattering in proportion to the density of states, which in doped crystals missed measurements by more, nearly always falling short, and sometimes had the wrong sign.", "Doping only moves the Fermi level in the static crystal's bands, which is crude at 10²¹ per cm³. Phonon drag and polarons are left out, and whether the crystal can be so doped or so heated isn't calculated.", "The remaining notes are on the crystal's structure and ground state.", "Without spin–orbit coupling, a narrow gap in r²SCAN+rVV10 of a compound of Sb, Te, Hg or Tl can be too wide as well as too narrow."], "caution": "Some of these results are doubtful; see the notes after them.", "structure": {"cell": {"a": 6.957, "b": 12.052, "c": 7.622, "beta": 107.27}, "sites": [["Mg", "4g", 0, 0.1668, 0], ["P", "4i", 0.4499, 0, 0.8452], ["Te", "4i", 0.2465, 0, 0.2532], ["Te", "8j", 0.2501, 0.3322, 0.2536]], "relaxed_in": "r²SCAN+rVV10", "starting_structure": "a guess, made by putting other elements into another crystal's structure, and relaxing or resizing it with learned potentials"}, "values": {"net_doping_per_cm3": [1e+18, 1e+19, 1e+20, 1e+21], "seebeck_coefficient_microvolt_per_K": {"300 K": [-473, -280, -123, -42], "600 K": [-592, -395, -214, -80], "900 K": [-595, -461, -271, -110]}, "seebeck_coefficient_with_scattering_by_density_of_states_microvolt_per_K": {"300 K": [-403, -212, -59, -14], "600 K": [-504, -308, -130, -29], "900 K": [-539, -373, -185, -47]}, "seebeck_coefficient_by_axis_microvolt_per_K": {"best conducting": {"300 K": [-472, -279, -123, -42], "600 K": [-592, -396, -214, -80], "900 K": [-595, -462, -271, -109]}, "second": {"300 K": [-478, -285, -129, -44], "600 K": [-600, -404, -222, -84], "900 K": [-612, -470, -280, -114]}, "third": {"300 K": [-459, -266, -106, -34], "600 K": [-563, -366, -181, -60], "900 K": [-530, -424, -234, -86]}}, "conductivity_over_relaxation_time_1e18_per_ohm_m_s": {"300 K": [0.058, 0.57, 5.2, 39], "600 K": [0.05, 0.5, 4.7, 37], "900 K": [0.049, 0.43, 4.2, 34]}, "conductivity_over_relaxation_time_by_axis_1e18_per_ohm_m_s": {"best conducting": {"300 K": [0.081, 0.8, 7.3, 54], "600 K": [0.07, 0.69, 6.6, 51], "900 K": [0.068, 0.6, 5.8, 47]}, "second": {"300 K": [0.067, 0.67, 6.4, 53], "600 K": [0.061, 0.61, 5.9, 51], "900 K": [0.062, 0.55, 5.4, 46]}, "third": {"300 K": [0.026, 0.25, 2.1, 8.3], "600 K": [0.019, 0.19, 1.6, 8.1], "900 K": [0.016, 0.14, 1.3, 7.4]}}, "undoped_seebeck_coefficient_microvolt_per_K": {"600 K": -248, "900 K": -229}, "undoped_seebeck_coefficient_with_scattering_by_density_of_states_microvolt_per_K": {"600 K": -563, "900 K": -402}, "undoped_seebeck_coefficient_by_axis_microvolt_per_K": {"best conducting": {"600 K": -225, "900 K": -230}, "second": {"600 K": -327, "900 K": -273}, "third": {"600 K": -119, "900 K": -84}}, "undoped_conductivity_over_relaxation_time_1e18_per_ohm_m_s": {"600 K": 0.00036, "900 K": 0.019}, "undoped_conductivity_over_relaxation_time_by_axis_1e18_per_ohm_m_s": {"best conducting": {"600 K": 0.00051, "900 K": 0.027}, "second": {"600 K": 0.00041, "900 K": 0.024}, "third": {"600 K": 0.00016, "900 K": 0.0073}}, "undoped_carriers_of_each_sign_per_cm3": {"600 K": 4600000000000000.0, "900 K": 2.9e+17}, "fermi_level_above_the_conduction_band_bottom_eV": {"300 K": [-0.08, -0.01, 0.08, 0.28], "600 K": [-0.22, -0.1, 0.04, 0.26], "900 K": [-0.38, -0.21, -0.02, 0.24]}, "conductivity_mass_in_electron_masses": {"300 K": [0.49, 0.49, 0.54, 0.73], "600 K": [0.56, 0.57, 0.6, 0.77], "900 K": [0.65, 0.65, 0.68, 0.84]}, "seebeck_mass_in_electron_masses": {"300 K": [0.85, 0.86, 1.0, 1.4], "600 K": [1.1, 1.1, 1.2, 1.4], "900 K": [1.2, 1.2, 1.2, 1.3]}, "highest_power_factor_over_relaxation_time_1e10_W_per_m_K2_s": {"300 K": 9.3, "600 K": 27, "900 K": 44}, "doping_at_that_power_factor_per_cm3": {"300 K": 3e+20, "600 K": 4e+20, "900 K": 5e+20}, "seebeck_coefficient_at_that_power_factor_microvolt_per_K": {"300 K": -80, "600 K": -126, "900 K": -151}, "with_a_coefficient_of_at_least_100_microvolt_per_K": {"highest_power_factor_over_relaxation_time_1e10_W_per_m_K2_s": {"300 K": 8.6}, "doping_at_that_power_factor_per_cm3": {"300 K": 2e+20}, "seebeck_coefficient_at_that_power_factor_microvolt_per_K": {"300 K": -101}}, "gap_of_these_bands_eV": 1.04}, "ground_state": {"method": "r²SCAN+rVV10", "program": "dft", "energy_above_hull_meV_per_atom": 52, "magnetic_order": "none"}, "notes_on_the_results": {"notes": ["The undoped crystal's own electrons and holes change the coefficient by 10 μV/K or more up to 10¹⁸ per cm³ at 900 K, and the second set's often at heavier doping and lower temperature too. Those values hang on the gap, and on giving electrons and holes the same relaxation time. r²SCAN usually makes a gap too narrow. HSE06 gives these bands a gap of 1.44 eV.", "The bands have a gap of 1.04 eV, against a gap of 1.07 eV without spin–orbit coupling.", "Within 0.3 eV of their bottom, the conduction bands have minima at a point near k = (0.63, 0, 0.02) (2 valleys) and at a point near k = (0.67, 0, −0.19) (2 valleys, 0.22 eV higher). Here k is in the reciprocal axes of the conventional cell. Valleys with a barrier of under 15 meV between them count as one.", "The undoped values hang on the gap, and the coefficient above all on the assumption that electrons and holes have the same relaxation time. At 600 K they hold only for a perfect crystal, since a real one's defects can outnumber so few carriers. At 300 K the gap is too wide for the sums to give them.", "The highest power factor is sought among the dopings of 10¹⁷ to 10²¹ per cm³ that give the coefficient the carriers' own sign, and leave the Fermi level within 0.5 eV of the gap. At 300 K its coefficient is under 100 μV/K in size, so the carriers' own conduction of heat would leave a poor thermoelectric."]}, "run_times": {"this_property": ["r²SCAN single point, 2 runs (10 atoms): 7 s (40 k-points) and 15 s (135 k-points) on 4 vCPUs (AMD EPYC).", "r²SCAN single point with band energies (10 atoms, 40 k-points, bands at 78 k-points): 13 s on 16 vCPUs (AMD EPYC).", "r²SCAN single point with band energies, 2 runs (10 atoms, 40 k-points): 14 s (bands at 27 k-points) and 22 s (bands at 56 k-points) on 4 vCPUs (AMD EPYC).", "r²SCAN+SOC single point with band energies, 3 runs (10 atoms, 40 k-points): from 15 s (bands at 46 k-points) to 40 s (bands at 153 k-points) on 16 vCPUs (AMD EPYC), summing to 78 s.", "BoltzTraP2, band interpolation and Boltzmann transport (10 atoms, 8 bands, 272 irreducible k-points): 5 s on 4 vCPUs (Intel Xeon).", "BoltzTraP2, band interpolation and search for valleys (10 atoms, 8 bands, 272 irreducible k-points): 3 s on 4 vCPUs (Intel Xeon).", "Together these used 29 vCPU-minutes."]}}